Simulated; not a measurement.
{"formula": "ScTi4N5", "space_group": "Immm", "property": "surface energy and work function", "of": {"face": "(0 1 0)", "termination": "ScTi4N5, with ScTi4N5 at 2.14 Å beneath it as cut"}, "method": {"name": "r²SCAN on a slab", "program": "dft", "known_error": "In our r²SCAN tests, work functions were 0.2 eV too low on average and up to 0.7 (37 faces of 16 crystals), and five elements' mean surface energies within 21% of measurement; compounds' are untested."}, "notes": ["The surface stress is rough: in our test on one face of a metal, it went from 0.8 to 1.9 N/m with the mesh and the thickness.", "The cut breaks 26.2 Ti–Ti (2.99 to 3.03 Å), 17.5 Sc–Ti (3.05 Å), 17.5 Ti–N (2.14 Å) and 4.4 Sc–N (2.14 Å) bonds per nm², for the two new faces together.", "The slab is bare and stoichiometric. A learned potential (PET-OMat) chose its cut and starting positions, from which r²SCAN relaxed it. A reconstruction may have been missed, and no other thickness was tried."], "values": {"surface_energy_J_per_m2": 1.45, "work_function_eV": 2.61, "tensile_surface_stress_averaged_over_directions_N_per_m": 4.2, "outer_atoms_move_out_from_slab_middle_A": {"N": 0.03, "Sc": 0.04, "Ti": -0.14}}, "structure": {"cell": {"a": 3.025, "b": 4.285, "c": 15.128}, "sites": [["Sc", "2a", 0, 0, 0], ["Ti", "4i", 0, 0, 0.2028], ["Ti", "4i", 0, 0, 0.3975], ["N", "2d", 0.5, 0, 0.5], ["N", "4j", 0.5, 0, 0.1044], ["N", "4j", 0.5, 0, 0.3001]], "relaxed_in": "r²SCAN", "starting_structure": "a calculated one from the Alexandria database", "slab": {"atoms": 50, "thickness_A": 10.7, "surface_cell": {"a": 3.02, "b": 15.13, "gamma": 90.0}}}, "ground_state": {"method": "r²SCAN", "program": "dft", "energy_above_hull_meV_per_atom": 13, "magnetic_order": "none"}, "run_times": {"this_property": ["The learned potential PET-OMat, first guess at the structure, which DFT may not use (10 atoms): 7 s on 4 vCPUs (Intel Xeon).", "The learned potential PET-OMat, screening and relaxations of candidate slabs, 3 runs (at most 112 atoms): from 31 s (1 face) to 1.8 min (14 faces) on 16 vCPUs (Intel Xeon), summing to 3.0 min.", "r²SCAN relaxation in a fixed cell (50 atoms, 36 k-points, cell with vacuum, 6 steps): 1.8 min on 4 vCPUs (Intel Xeon 6975P-C).", "r²SCAN single point (50 atoms, 72 k-points, cell with vacuum): 4 s on one H100 GPU.", "r²SCAN single point (10 atoms, 2,232 k-points): 84 s on 4 vCPUs (Intel Xeon Platinum 8488C).", "r²SCAN relaxation in a fixed cell, 4 runs (cell with vacuum, 5 steps): from 23 s (40 atoms, 54 k-points) to 68 s (60 atoms, 30 k-points) on 16 vCPUs (AMD EPYC), summing to 3.6 min.", "r²SCAN single point, 7 runs: from 23 s (40 atoms, 117 k-points, cell with vacuum) to 1.7 min (60 atoms, 63 k-points, cell with vacuum) on 16 vCPUs (AMD EPYC), summing to 6.2 min.", "Together these used 3.6 vCPU-hours and 4 s of an H100.", "These runs were for 5 cuts of its faces together."]}}